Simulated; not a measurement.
{"formula": "Y4Mg3Co", "space_group": "P4/mmm", "property": "electric field gradients and quadrupole couplings", "method": {"name": "r²SCAN", "program": "dft", "known_error": "In our tests on 74 crystals, none a known magnet or with a U, 83 quadrupole couplings lay typically 10% from the measured ones, but small ones can be far off, and in four salts with nearly degenerate d orbitals Fe's Mössbauer splittings were mostly 1.6 to 3 times too large."}, "notes": ["The gradients are for atoms at rest. Vzz is the tensor's principal value of largest size. A coupling is the size of eQVzz/h, for the isotope's tabulated quadrupole moment Q (Stone, IAEA, INDC(NDS)-0833, 2021). A site's number counts its element's sites in the structure's order.", "The gradients are those of the magnetic state, whose order, uneven filling of the orbitals or slight distortion can give a site a gradient or an asymmetry that the structure's symmetry forbids. Where it makes a site's atoms differ, the largest is given. An NQR line leaves out the hyperfine field of that order, which would split it.", "The remaining notes are on the crystal's structure and ground state.", "r²SCAN puts the magnetic metals Cr, Fe and Co too low in energy beside many of their compounds, so one that has been made can seem unstable, most of all where that element is among its competing phases.", "r²SCAN can give a metal moments that are too large, or that the real one lacks, and can choose the wrong order."], "caution": "Some of these results are doubtful; see the notes after them.", "structure": {"cell": {"a": 3.533, "c": 16.478}, "sites": [["Y", "2g", 0, 0, 0.1317], ["Y", "2g", 0, 0, 0.4022], ["Mg", "1c", 0.5, 0.5, 0], ["Mg", "2h", 0.5, 0.5, 0.2642], ["Co", "1d", 0.5, 0.5, 0.5]], "relaxed_in": "r²SCAN", "starting_structure": "a calculated one from the Alexandria database"}, "values": {"sites": {"Y1": {"Vzz_1e21_V_per_m2": -1.08, "asymmetry": 0.0}, "Y2": {"Vzz_1e21_V_per_m2": 1.85, "asymmetry": 0.0}, "Mg1": {"Vzz_1e21_V_per_m2": -0.24, "asymmetry": 0.0, "isotope": "25Mg", "quadrupole_coupling_size_MHz": 1.16, "highest_NQR_line_MHz": 0.349}, "Mg2": {"Vzz_1e21_V_per_m2": -0.42, "asymmetry": 0.0, "isotope": "25Mg", "quadrupole_coupling_size_MHz": 2.01, "highest_NQR_line_MHz": 0.604}, "Co": {"Vzz_1e21_V_per_m2": -0.67, "asymmetry": 0.0, "Vzz_axis": "along c", "isotope": "59Co", "quadrupole_coupling_size_MHz": 6.82, "highest_NQR_line_MHz": 1.46}}}, "ground_state": {"method": "r²SCAN", "program": "dft", "energy_above_hull_meV_per_atom": 6, "magnetic_order": "ferrimagnetic"}, "notes_on_the_results": {"notes": ["By Löwdin's projections, Co's d orbitals hold 7.79 electrons, and dxy + dx²−y² − (dxz + dyz)/2 − dz² is −0.04, with z along the axis of Vzz. These counts move charge from anions to cations, so they compare only between sites with like neighbours, and to about 0.03 electron. A positive imbalance makes Vzz more positive, but uneven p orbitals, which aren't counted, often outweigh it.", "At Y1, Y2, Mg1 and Mg2, a coarser mesh of k-points may change the gradient by up to a quarter, or by 0.04 × 10²¹ V/m² where it is small."]}, "run_times": {"this_property": ["r²SCAN single point with electric field gradients, 2 runs (8 atoms, spin-polarised): 34 s (900 k-points) and 4.5 min (1,944 k-points) on 16 vCPUs (AMD EPYC).", "r²SCAN single point (8 atoms, 784 k-points, spin-polarised): 28 s on 16 vCPUs (AMD EPYC).", "Together these used 88 vCPU-minutes."]}}